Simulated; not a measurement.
{"formula": "LaRuSi2", "space_group": "P2_1/m", "property": "optical response and colour of a metal", "method": {"name": "r²SCAN", "program": "dft", "known_error": "In our tests on 21 metals, its reflectance near 633 nm missed the measured one by 4 percentage points in the median, but by 19 to 28 in copper, TiN and AuAl₂, and in an earlier test by 38 in VN."}, "notes": ["The spectrum is that of independent particles, without local fields or spin–orbit coupling. The free electrons' damping isn't calculated, but taken as 0.1 eV. The transitions between bands are smeared by 0.1 eV, and their lifetimes, which would smooth peaks and dips, are left out.", "A reflectance is a flat surface's at normal incidence, and the colour is that of its mirror reflection in daylight. They and ε are means over polarisations. The film is free-standing and has that mean ε, and the sunlight is AM1.5G. The sphere is far smaller than the wavelength, and a value for a range is a mean over photon energy.", "r²SCAN misplaces the f levels of La, so the transitions from or to them are unreliable.", "The lowest plasmon is taken as the first energy at which ε₁ rises through zero with an ε₂ under 2, or under 5 if that zero is sharp. The strongest peak of energy loss can lie far higher. Over 8 eV ε₁ often grazes zero, so the plasmon can be many eV wide, and another zero could have counted. Its energy hasn't been tested against measurement."], "values": {"unscreened_plasma_energy_of_free_electrons_eV": 3.42, "least_unscreened_plasma_energy_over_polarisations_eV": 2.71, "polarisation_of_plasmon_and_onset": "in the direction in which the crystal conducts best", "lowest_plasmon_eV": 15.81, "interband_onset_eV": null, "reflectance_percent": {"450 nm": 44, "550 nm": 44, "633 nm": 45, "650 nm": 45}, "permittivity_at_633_nm": {"ε1": 6.5, "ε2": 16}, "interband_ε2": {"0.5 eV": 35, "0.75 eV": 27, "1 eV": 17, "1.25 eV": 18, "1.5 eV": 18, "2 eV": 16, "3 eV": 14, "5 eV": 9.5}, "colour_CIELAB": {"L*": 73, "a*": 0, "b*": 1, "C*": 1}, "sunlight_absorbed_by_an_opaque_piece_percent": 52, "daylight_through_a_10_nm_film_percent": 29, "width_of_hyperbolic_range_eV": 0.0, "absorption_of_a_small_sphere_in_water_um2_per_um3": {"400 to 700 nm": 13, "700 to 1350 nm": 6.5}, "mean_interband_ε2_from_800_to_2500_nm": 22}, "structure": {"cell": {"a": 4.54, "b": 4.12, "c": 8.39, "beta": 102.68}, "sites": [["La", "2e", 0.0924, 0.25, 0.2016], ["Ru", "2e", 0.3801, 0.25, 0.6107], ["Si", "2e", 0.4617, 0.25, 0.9077], ["Si", "2e", 0.8295, 0.25, 0.5062]], "relaxed_in": "r²SCAN", "starting_structure": "a calculated one from the Materials Project"}, "ground_state": {"method": "r²SCAN", "program": "dft", "energy_above_hull_meV_per_atom": 0, "magnetic_order": "none"}, "notes_on_the_results": {"notes": ["The free electrons' plasma energy is 3.42 eV (3.9 along b, 3.6 at 27° from a and 2.7 at 15° from c). The plasmon is given for light polarised in the direction in which the crystal conducts best. That polarisation's ε₁ first rises through zero at 0.97 eV, but with an ε₂ of 19 that is too damped to count as a plasmon. The lowest zero that is sharp, or has little loss, is the plasmon at 15.81 eV.", "For light polarised in the direction in which the crystal conducts best, the ε₂ of the transitions between bands is already over 1 at 0.3 eV, the lowest energy that is looked at, so no onset is given. A clear window, in which it stays under 1 just above the plasmon, is looked for only where the plasmon lies under 5 eV.", "At 633 nm, depending on the polarisation, the reflectance runs from 41 to 51%, a contrast of 10 points.", "The absorption of a small sphere of it in water has no strong, clear peak between 0.5 and 5 eV, but rises to 47 μm² per μm³ by 5 eV. The sphere's plasmon needs ε₁ near −3.5 and a small ε₂.", "From 4.15 eV to 6.49 eV, ε₁ is negative for one polarisation and positive for another, and that is the widest of several such stretches. But to count as hyperbolic it has to be larger in size than ε₂ in both, and no such range is 0.05 eV wide. Within that stretch it comes nearest at 5.26 eV, where ε is −0.88 + 8.8i along b and 1.0 + 10i nearly perpendicular to the bc plane."]}, "run_times": {"this_property": ["r²SCAN single point with independent-particle optics (8 atoms, 420 k-points, 79 empty bands): 20 min on 4 vCPUs (AMD EPYC)."]}}